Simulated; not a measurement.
{"formula": "Ba2Sn3O8", "space_group": "C2/m", "property": "point defect", "of": {"defect": "interstitial Sn"}, "method": {"name": "HSE06 supercell at one k-point, with the atoms held where r²SCAN left them after a search in PBEsol, and corrected for its size", "program": "VASP 6.6.1, with our DFT code for the band gap and the permittivities, and pydefect 0.10.1 for the correction", "known_error": "This sort of defect wasn't checked systematically, but donors' levels deeper than 0.1 eV were 0.3 eV from measured ones on average, and anion vacancies' 0.5 eV."}, "notes": ["Charges from +4 to 0 were calculated, in a supercell of 65 atoms whose images lie 10.2 Å apart. There, at one mean-value k-point, away from Γ, VASP relaxed 20 defect structures with PBEsol, and then, with r²SCAN, the best at each charge that the defect held. A relaxation stops, often at its first step in the second functional, once it is predicted to gain under 4 meV more in the first or 8 meV in the second, and that gain is counted. One that runs out of steps may have up to 50 meV left. The size correction (after Kumagai and Oba) uses a static permittivity of 9.3 to 10.4 by axis.", "Each charge's spin was chosen at a k-point that splits degenerate levels, and in PBEsol unless another came close there, so a higher one may be the true one. Only its likeliest places were calculated, so a lower one may have been missed. Only the nearest neighbours are listed, so longer bonds may be left out.", "The remaining notes are on the crystal's structure and ground state.", "The gap in r²SCAN is typically 20 to 30% too narrow, by our tests."], "caution": "Some of these results are doubtful; see the notes after them.", "values": {"host_band_gap_eV": 3.87, "stable_charges": null, "transition_levels": [{"charges": "+4/+1", "above_valence_band_eV": null, "below_conduction_band_eV": null}, {"charges": "+1/0", "above_valence_band_eV": 3.82, "below_conduction_band_eV": 0.04}]}, "structure": {"cell": {"a": 12.628, "b": 6.49, "c": 5.475, "beta": 110.01}, "sites": [["Ba", "4i", 0.2822, 0, 0.832], ["Sn", "2a", 0, 0, 0], ["Sn", "4h", 0, 0.2594, 0.5], ["O", "4i", 0.0914, 0, 0.4031], ["O", "4i", 0.3966, 0, 0.5215], ["O", "8j", 0.0929, 0.2169, 0.8853]], "relaxed_in": "r²SCAN", "starting_structure": "a calculated one, made by putting other elements into a structure from the Materials Project or the Crystallography Open Database and relaxing it with the learned potential PET-OMat"}, "ground_state": {"method": "r²SCAN", "program": "our DFT code", "energy_above_hull_meV_per_atom": 46, "magnetic_order": "none"}, "notes_on_the_results": {"notes": ["VASP then ran HSE06 on five of the defect's structures and on the perfect cell, with the atoms held. Those are the states that were stable in r²SCAN or might become so, and the hybrid hasn't tested any other charge. The valence-band top is the perfect cell's highest level, moved by r²SCAN's step from its k-point to the true top, and the gap of 3.9 eV is HSE06's by our DFT code. These values leave out spin–orbit coupling, which hardly changes the ground state's gap.", "The study in r²SCAN has these doubts. At a charge of +3 the electron is loosely trapped. In our tests such ones came out up to 1.1 eV deeper than in HSE06, so that charge's energy and levels aren't settled. The closed shell at a charge of +2 came out unstable beside a stable open one, from whose structure it wasn't started. So a lower form or spin of it may have been missed, and its energy and levels aren't settled. Whether a charge more negative than +3 is stable isn't known, since that turns on an energy that this method can't give. The hybrid ran only on its structures, so a level beside a charge of +2 isn't settled here either.", "As the Fermi level rises through the gap, the defect's charge seems to go from +4 to +1, then 0. (+4/+1) isn't settled, and came out 2.77 eV above the valence-band top and 1.10 eV below the conduction-band bottom. It takes more than one electron at once (negative U), and there the charge +3 lies 0.25 eV higher and +2 lies 0.06 eV higher. (+1/0) lies 3.82 eV above the valence-band top and 0.04 eV below the conduction-band bottom. No negative state was found to be stable in the gap.", "Counting from the valence-band top, the study from r²SCAN's energies, in the same gap, has (+4/+3) at 2.41 eV; (+3/+1) unsettled at 2.83 eV; (+1/0) at 3.81 eV. That study's energy at a charge of +3 isn't plain r²SCAN's, whose self-interaction tends to spread a carrier. The trapped electron's energy is taken from its orbital, as calculated in the same structure without that carrier. Not all of that study's levels are settled.", "At a charge of +1, with one unpaired electron and 67% of the atoms' spin on one Sn, it has 2 O at 2.13 to 2.24 Å. At a charge of 0, it has 2 O at 2.09 to 2.21 Å, and 2 O atoms have moved 0.7 to 0.9 Å off their sites. At a charge of +4, it has 6 O at 2.08 to 2.11 Å.", "With self-interaction taken out, the study in r²SCAN traps an electron 1.45 eV from the conduction-band bottom, at a charge of +3. Methods can differ by half an eV or more on such a carrier, even on one structure.", "No run was made at a negative charge, since the search stops where PBEsol shows no level of the defect's own for more electrons, so such a state isn't ruled out.", "HSE06 often makes so wide a gap too narrow, by a few tenths of an eV or, in the widest, by over 2 eV, so levels may lie further from one edge or both than is given, and one just inside the true gap may be missed."]}, "run_times": {"this_property": ["Our DFT code, r²SCAN single point (13 atoms, 48 k-points): 6 s on 4 vCPUs (AMD EPYC 9R45).", "Our DFT code, HSE06 single point with band energies (13 atoms, 48 k-points, bands at 3 k-points): 82 s on 16 vCPUs (AMD EPYC).", "Our DFT code, r²SCAN single point with band energies (13 atoms, 100 k-points, bands at 4 k-points): 16 s on 4 vCPUs (AMD EPYC).", "Our DFT code, r²SCAN DFPT Γ-point phonons, permittivity and Born charges with their ground state (13 atoms, 48 k-points, further k-points of its own for the field's response): 29 s on 16 vCPUs (AMD EPYC).", "pydefect, finite-size charge corrections, 27 runs: 2 to 4 s each on 4 vCPUs, summing to 61 s.", "Its runs, timed or not, include those on the perfect crystal, and the semilocal search for the defect's structures."]}}